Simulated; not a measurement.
{"material": "amorphous In₉₀Sn₁₀ oxide", "nominal_atomic_percent": {"In": 35.29, "O": 60.78, "Sn": 3.92}, "how_its_cells_were_made": "The learned potential PET-MAD-S 1.6 cooled 6 melts of about 102 atoms (starting temperature 3300 to 3700 K) at 75 to 660 K/ps, with its pressure corrected to DFT's, to 45% of their starting temperature, and then to 300 K in a few ps. VASP, in r²SCAN+rVV10 without spin, then relaxed each glass's atoms and volume at 0 K. Springs kept the hot anions from pairing. So fast a quench leaves more disorder than a real glass has, and the composition may really crystallise or unmix.", "cell": "Number 3 of 6. One cell's values scatter about the glass's.", "atoms_in_the_cell": {"In": 36, "O": 62, "Sn": 4}, "structure": {"method": "A learned potential's quench, last relaxed in r²SCAN+rVV10 by our DFT code.", "cubic_cell_side_angstrom": 11.024, "positions_angstrom": {"In": [[7.56, 4.38, 3.6], [1.08, 6.83, 6.74], [1.28, 10.02, 4.45], [7.86, 0.97, 9.98], [6.32, 6.83, 5.25], [9.03, 6.5, 7.53], [4.09, 4.21, 3.22], [2.91, 6.95, 3.83], [3.83, 9.44, 6.63], [3.68, 3.92, 6.76], [0.46, 4.47, 4.67], [10.21, 9.8, 7.06], [9.79, 1.66, 4.88], [6.99, 9.21, 7.55], [2.63, 2.01, 10.08], [1.54, 1.23, 7.04], [4.24, 6.59, 8.3], [4.77, 9.8, 10.24], [10.18, 3.21, 7.84], [9.79, 7.33, 4.38], [1.69, 9.54, 1.27], [1.7, 1.72, 2.13], [3.69, 6.88, 0.6], [5.18, 0.97, 7.85], [1.68, 4.95, 9.72], [7.04, 3.48, 7.02], [10.91, 0.46, 9.99], [1.51, 8.83, 9.2], [9.4, 8.54, 10.19], [4.36, 9.76, 2.98], [9.61, 10.34, 2.26], [7.2, 10.45, 4.65], [9.28, 2.27, 1.83], [6.88, 6.8, 10.48], [4.19, 1.49, 4.7], [5.44, 3.81, 9.86]], "O": [[0.06, 0.22, 5.69], [3.34, 2.28, 8.1], [10.69, 7.86, 8.23], [5.02, 10.64, 1.1], [2.88, 0.26, 5.78], [5.37, 2.35, 6.23], [0.11, 6.09, 3.2], [8.12, 7.61, 6.02], [7.04, 4.73, 10.75], [7.29, 1.8, 0.86], [2.06, 5.78, 5.25], [5.67, 10.49, 6.3], [2.91, 5.53, 2.14], [7.97, 6.41, 3.36], [5.33, 7.8, 6.89], [9.25, 10.46, 9.09], [2.64, 7.96, 7.69], [4.75, 5.98, 4.2], [3.77, 10.54, 8.52], [2.42, 5.32, 7.82], [10.0, 4.13, 1.0], [1.71, 3.52, 0.23], [0.2, 8.48, 5.57], [10.87, 1.14, 2.9], [8.41, 0.71, 3.53], [0.43, 2.92, 6.12], [5.56, 0.47, 3.54], [3.16, 3.3, 4.91], [8.66, 8.98, 3.6], [1.69, 0.6, 0.28], [8.34, 10.33, 6.4], [6.43, 10.59, 9.18], [10.74, 4.89, 9.02], [3.13, 8.85, 4.74], [5.98, 3.41, 2.71], [8.22, 9.07, 0.91], [2.92, 8.8, 10.71], [2.49, 10.85, 2.89], [3.73, 2.18, 2.54], [9.36, 3.41, 3.68], [8.76, 2.35, 6.57], [9.23, 2.57, 9.72], [5.28, 4.76, 7.86], [5.87, 7.17, 1.27], [0.88, 10.5, 8.16], [1.33, 6.4, 0.17], [0.76, 2.04, 8.85], [7.06, 4.87, 5.51], [8.32, 4.73, 8.26], [0.2, 9.36, 10.77], [0.27, 9.19, 2.75], [4.57, 2.21, 10.88], [7.86, 7.82, 8.83], [3.91, 5.35, 10.18], [3.19, 8.21, 2.16], [6.05, 8.72, 3.81], [8.99, 6.54, 10.82], [9.57, 0.59, 0.57], [1.18, 3.58, 2.93], [6.52, 2.31, 8.78], [5.15, 7.75, 9.8], [10.35, 5.81, 5.98]], "Sn": [[0.82, 5.03, 1.6], [5.49, 1.58, 1.65], [7.32, 8.01, 2.36], [9.06, 4.56, 10.27]]}}, "density": {"method": "The volume that VASP's r²SCAN+rVV10 gave after the learned potential's quench.", "known_error": "It was 4% from the measured density (root mean square) in 45 oxide glasses and dense films.", "g_per_cm3": 6.94}, "thermal_conductivity": {"method": "Calculated by the harmonic theory of Allen and Feldman, in r²SCAN+rVV10 without spin, by our plane-wave PAW DFT code. That relaxed the cell's atoms again at its volume, to 0.003 eV/Å, and found its force constants by perturbation theory, at 500 eV and Γ. They were interpolated to 4×4×4 wavevectors, with the long-ranged forces of the Born charges. A mode's diffusivity sums its couplings to the others by the heat flux, and we gave that sum's delta function a Gaussian's standard deviation of 0.98 meV, which is four spacings of the lower half of the modes. The modes have Bose–Einstein statistics, and the structure is frozen at every temperature. Anharmonicity, the long free paths of sound waves, any electrons' heat and a film's interfaces are left out.", "known_error": "It usually reads low, and it failed its check on films. For about 55 bulk oxide glasses at room temperature, it gave a median 0.8 of the measured value, and 0.65 to 1.1 for eight in ten. About a quarter of those were measured as diffusivities, which we multiplied by our own heat capacities. For 19 oxide and nitride films the median was 0.8 too, but that range was 0.5 to 1.6, and it predicted the changes between one laboratory's films no better than assuming none. In–Zn and In–Ga–Zn oxides read 0.45 to 0.75, and no oxide of Hf or Zr could be checked. Other temperatures are nearly unchecked, and the cold values can be much lower still, as Si₃N₄'s was at 100 K.", "at_300_k_w_per_m_k": 0.829, "along_x_y_and_z_at_300_k_w_per_m_k": [0.823, 0.835, 0.831], "by_temperature_w_per_m_k": {"100 K": 0.456, "150 K": 0.605, "200 K": 0.709, "250 K": 0.781, "300 K": 0.829, "400 K": 0.888, "500 K": 0.919, "600 K": 0.937}}, "dielectric_response": {"method": "Perturbation theory in r²SCAN+rVV10 by our DFT code, on a shifted 2×2×2 mesh, with the ions' part from the harmonic modes at Γ. One soft mode can dominate that part in a cell.", "known_error": "These weren't themselves checked against measurements. In 356 oxide cells both constants were a median 2% above those of a method in VASP, whose static constant erred by about 25% against measured oxides. That one was 1.6 to 1.8 times too high for five of nine films with much La or Zr, and only 0.4 to 0.6 of the four highest measured constants, those of Nb₂O₅, SrTa₂O₆, LaLuO₃ and a bismuth borate.", "electronic_dielectric_constant": 4.54, "static_dielectric_constant": 14.8, "mean_born_charges_e": {"In": 3.28, "O": -2.16, "Sn": 4.05}}, "notes_on_the_results": {"remarks": ["4 of the 6 melts showed Bragg peaks at first, and ended amorphous only when cooled again, faster."]}, "run_times": ["r²SCAN+rVV10 relaxation, perturbation theory with a field and Allen–Feldman sums in our DFT code (102 atoms): 715 s on 16 vCPUs (AMD EPYC)."]}